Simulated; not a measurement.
{"formula": "KTl2F8", "space_group": "C2/m", "property": "orbital make-up of the electronic states", "method": {"name": "r²SCAN, with Löwdin's projections of the states", "program": "our DFT code", "known_error": "In our tests on 61 crystals, our DFT code and VASP agreed within 0.05 eV on a centre and 1 point on a share nine times in ten, but another choice of orbitals often changes a share by 10 to 60% of itself, and typically moves a centre by 0.1 eV, or by 0.3 for an early metal's d and 0.7 for a metal's p."}, "notes": ["Our DFT code projects the states on free atoms' orbitals, made orthogonal by Löwdin's method, and our own script averages over energy, so counts and shares are approximate.", "A shell's centre is the mean energy of the middle 80% of its filled states, over all its element's atoms, and its marks are the means around their 10% and 90% points. Its count includes its share of the bonds, so a formally empty shell has one too.", "What a shell has below the lowest energy that is counted, as in the 2s bands of N, O and F, is left out, so its count can be short.", "Energies are from the valence-band top, and states are counted down to −12 eV, or −17 for K 3p and Tl 6s. A shell may have gaps between its marks, so its centre is a mean and needn't be a level. Weight in a distant band can pull a mark far out, and the centre too.", "The shares of the highest filled and the lowest empty state are means over any states that are degenerate with them. Those within 0.3 eV can differ, since a flatter band nearby can outweigh that state.", "The rest of the states lies in shells that aren't named, such as most elements' outer s, or in no orbital, as between the atoms. Most metals' empty p shells aren't projected on, so their neighbours' counts and shares take in part of that weight.", "These states are calculated without spin–orbit coupling, which would split Tl 6p.", "The remaining notes are on the crystal's structure and ground state.", "Where the moments lie on non-metals, the gap in r²SCAN can be far narrower than a hybrid functional's.", "r²SCAN can choose the wrong magnetic order, or give one to a crystal that really has none."], "caution": "The crystal's structure or ground state is in some doubt; see the notes after the results.", "values": {"filled_shells": {"K 3p": {"electrons_per_atom": 6.0, "centre_eV": -8.85, "lower_mark_eV": -8.9, "upper_mark_eV": -8.7}, "Tl 6s": {"electrons_per_atom": 0.6, "centre_eV": -4.39, "lower_mark_eV": -5.1, "upper_mark_eV": -3.1}, "Tl 6p": {"electrons_per_atom": 0.5, "centre_eV": -2.33, "lower_mark_eV": -3.7, "upper_mark_eV": -1.3}, "F 2p": {"electrons_per_atom": 5.5, "centre_eV": -1.35, "lower_mark_eV": -3.7, "upper_mark_eV": -0.4}}, "shares_within_0.3_eV_of_the_valence_band_top_percent": {"F 2p": 93, "the rest": 7}, "shares_within_0.3_eV_of_the_conduction_band_bottom_percent": {"F 2p": 96, "Tl 6p": 1, "Tl 6s": 1, "the rest": 2}, "shares_of_the_highest_filled_state_percent": {"F 2p": 90, "the rest": 9}, "shares_of_the_lowest_empty_state_percent": {"F 2p": 95, "Tl 6p": 2, "the rest": 3}, "other_spins_edge_below_the_valence_band_top_eV": 0.04, "other_spins_edge_above_the_conduction_band_bottom_eV": 1.5, "top_and_bottom_have_opposite_spins": false}, "structure": {"cell": {"a": 6.755, "b": 10.896, "c": 4.203, "beta": 95.71}, "sites": [["K", "2a", 0, 0, 0], ["Tl", "4h", 0, 0.3095, 0.5], ["F", "4g", 0, 0.2534, 0], ["F", "4i", 0.4313, 0, 0.1914], ["F", "8j", 0.1983, 0.1345, 0.5352]], "relaxed_in": "r²SCAN", "starting_structure": "a calculated one from the Alexandria database"}, "ground_state": {"method": "r²SCAN", "program": "our DFT code", "energy_above_hull_meV_per_atom": 19, "magnetic_order": "ferromagnetic", "kind_of_order_is_decided_in_this_method": false}, "notes_on_the_results": {"notes": ["The highest energy at which K 3p holds most of the states is −8.76 eV, with no empty range between that and the next filled states.", "The remaining notes are on the crystal's structure and ground state.", "The magnetic order is undecided, since the lowest states are too close to rank with confidence."]}, "run_times": {"this_property": ["Our DFT code, r²SCAN single point with density of states (11 atoms, 150 k-points, 1,300-point k-mesh for the density of states, spin-polarised): 43 s on 16 vCPUs (Intel Xeon)."]}}